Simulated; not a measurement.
{"formula": "MnFe2O4", "space_group": "Fd-3m", "property": "infrared spectrum", "method": {"name": "r²SCAN+U (U = 1.7 eV on Mn and 2.5 eV on Fe), from the harmonic vibrations at Γ and the Born charges, with those charges from Berry phases, and with the electronic permittivity in HSE06", "program": "dft", "known_error": "In our tests of r²SCAN on 200 measured infrared and Raman lines of 41 crystals, half of the frequencies were within 1.6% and nine in ten within 7%, soft ones worst, but no intensity was compared with a measurement; none of those tests was on a magnet."}, "notes": ["In our tests HSE06's electronic permittivity was 5% below the measured one in MnO, and 7 to 25% below PBEsol+U's in four oxides.", "By symmetry, the optical modes are A1g + Eg + 3T2g, seen in Raman spectra alone; 4T1u, seen in infrared spectra alone; and 2A2u + 2Eu + T1g + 2T2u, seen in neither.", "The lines are at their harmonic, transverse frequencies. Stability away from Γ wasn't calculated. Intensities are areas, averaged over directions and for a mole of the formula as it's written. A relative one has the largest as 100, and is null where symmetry forbids the line. Only the main shares of the kinetic energy are given. A line with no motion named may still stretch bonds.", "The remaining notes are on the crystal's structure and ground state.", "In our tests on oxides, the gap in r²SCAN with a U missed measured ones by 0.5 eV on average, and was about as often too wide as too narrow.", "r²SCAN+U can choose the wrong magnetic order, or give one to a crystal that really has none."], "values": {"infrared_active_lines": 4, "strongest_line_cm-1": 304, "its_intensity_km_per_mol": 3860, "total_intensity_km_per_mol": 5553, "highest_polar_longitudinal_frequency_cm-1": 618, "lines": [{"frequency_cm-1": 128, "symmetry": "T2u", "relative_intensity": null, "raman_active": false, "kinetic_energy": "Fe 92%"}, {"frequency_cm-1": 179, "symmetry": "T1u", "relative_intensity": 0, "raman_active": false, "kinetic_energy": "Mn 48%, Fe 43%"}, {"frequency_cm-1": 192, "symmetry": "T2g", "relative_intensity": null, "raman_active": true, "kinetic_energy": "Mn 90%"}, {"frequency_cm-1": 213, "symmetry": "Eu", "relative_intensity": null, "raman_active": false, "kinetic_energy": "Fe 100%"}, {"frequency_cm-1": 304, "symmetry": "T1u", "relative_intensity": 100, "raman_active": false, "kinetic_energy": "O 50%, Fe 37%", "motion": "stretches Fe–O"}, {"frequency_cm-1": 315, "symmetry": "T1g", "relative_intensity": null, "raman_active": false, "kinetic_energy": "O 100%", "motion": "stretches Fe–O"}, {"frequency_cm-1": 346, "symmetry": "Eg", "relative_intensity": null, "raman_active": true, "kinetic_energy": "O 100%", "motion": "stretches Fe–O"}, {"frequency_cm-1": 349, "symmetry": "T2u", "relative_intensity": null, "raman_active": false, "kinetic_energy": "O 92%", "motion": "stretches Fe–O"}, {"frequency_cm-1": 356, "symmetry": "T1u", "relative_intensity": 21, "raman_active": false, "kinetic_energy": "Fe 62%, O 27%"}, {"frequency_cm-1": 412, "symmetry": "A2u", "relative_intensity": null, "raman_active": false, "kinetic_energy": "Fe 97%"}, {"frequency_cm-1": 459, "symmetry": "T2g", "relative_intensity": null, "raman_active": true, "kinetic_energy": "O 92%"}, {"frequency_cm-1": 464, "symmetry": "Eu", "relative_intensity": null, "raman_active": false, "kinetic_energy": "O 100%", "motion": "stretches Fe–O"}, {"frequency_cm-1": 523, "symmetry": "T1u", "relative_intensity": 22, "raman_active": false, "kinetic_energy": "O 86%", "motion": "stretches Fe–O and Mn–O"}, {"frequency_cm-1": 561, "symmetry": "T2g", "relative_intensity": null, "raman_active": true, "kinetic_energy": "O 98%", "motion": "stretches Fe–O"}, {"frequency_cm-1": 614, "symmetry": "A2u", "relative_intensity": null, "raman_active": false, "kinetic_energy": "O 97%", "motion": "stretches Fe–O and Mn–O"}, {"frequency_cm-1": 633, "symmetry": "A1g", "relative_intensity": null, "raman_active": true, "kinetic_energy": "O 100%", "motion": "stretches Mn–O and Fe–O"}]}, "structure": {"origin_choice": 2, "cell": {"a": 8.533}, "sites": [["Mn", "8a", 0.125, 0.125, 0.125], ["Fe", "16d", 0.5, 0.5, 0.5], ["O", "32e", 0.2613, 0.2613, 0.2613]], "relaxed_in": "r²SCAN+U (U = 1.7 eV on Mn and 2.5 eV on Fe)", "starting_structure": "a calculated one from the Materials Project"}, "ground_state": {"method": "r²SCAN+U", "program": "dft", "energy_above_hull_meV_per_atom": 0, "magnetic_order": "ferrimagnetic"}, "notes_on_the_results": {"notes": ["The Born charges, as means over directions and each element's atoms, are 2.23 for Mn, 3.50 for Fe and −2.31 for O. A flat surface's strongest phonon polariton, at which the permittivity is −1, lies at 595 cm⁻¹."]}, "run_times": {"this_property": ["r²SCAN+U finite-difference Γ-point phonons with their ground state (14 atoms, 5×5×5 k-mesh, spin-polarised): 62 s on 16 vCPUs (AMD EPYC).", "r²SCAN+U single point with Berry-phase polarisation, 2 runs (14 atoms, 6×6×6 k-mesh, spin-polarised): 52 s to 2.0 min each on 4 vCPUs (AMD EPYC).", "r²SCAN+U single point with Berry-phase polarisation, 3 runs (14 atoms, 6×6×6 k-mesh, spin-polarised): 59 to 65 s each on 16 vCPUs (AMD EPYC), summing to 3.1 min.", "HSE06 single point (14 atoms, 4×4×4 k-mesh, spin-polarised): 28 s on 16 vCPUs (AMD EPYC).", "HSE06 DFPT permittivity and Born charges with their ground state (14 atoms, 4×4×4 k-mesh, 6×6×6 k-mesh for the field's response in a reduced basis, 2×2×2 k-mesh for the exact exchange in that response, spin-polarised): 7.7 min on 32 vCPUs (AMD EPYC).", "Together these used 5.5 vCPU-hours."]}}